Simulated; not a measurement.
{"formula": "ZnIr2S4", "space_group": "Fd-3m", "property": "surface energy and band edges", "of": {"face": "(1 1 0)", "terminations": ["S, with Ir at 0.19 Å beneath it as cut", "ZnIrS2, with S at 1.58 Å beneath it as cut"]}, "method": {"name": "r²SCAN on a slab, with HSE06 for the band edges that are marked so", "program": "dft", "known_error": "In our tests on ten faces, ionisation energies were on average 0.4 eV off in HSE06 and 0.8 in r²SCAN, and up to 1.1 and 1.7 too low (MgO), and seven faces' affinities 0.3 and 0.4 eV off on average, and up to 0.9 and 1.2; the surface energy is untested."}, "notes": ["The band edges given are the crystal's own.", "The surface stress is rough: in our test on one face of a metal, it went from 0.8 to 1.9 N/m with the mesh and the thickness.", "The cut breaks 11.3 Ir–S (2.37 Å) and 2.8 Zn–S (2.39 Å) bonds per nm², for the two new faces together.", "The slab's two sides differ, so its energy and stress are their means, and any pair of numbers is in the order of the terminations.", "The slab is bare and stoichiometric. A learned potential (PET-OMat) chose its cut and starting positions, from which r²SCAN relaxed it, with its middle held. A reconstruction may have been missed.", "The values leave out spin–orbit coupling.", "The remaining notes are on the crystal's structure and ground state.", "The gap in r²SCAN is typically 20 to 30% too narrow, by our tests."], "caution": "Some of these results are doubtful; see the notes after them.", "values": {"mean_surface_energy_J_per_m2": 1.24, "ionisation_energy_eV": [5.93, 5.54], "electron_affinity_eV": [4.66, 4.28], "ionisation_energy_hse06_eV": [6.49, 5.95], "electron_affinity_hse06_eV": [4.36, 3.82], "work_function_eV": [5.58, 5.19], "mean_tensile_surface_stress_averaged_over_directions_N_per_m": 0.1, "outer_atoms_move_out_from_slab_middle_A": [{"S": 0.02}, {"Zn": -0.62, "Ir": -0.19, "S": 0.01}]}, "structure": {"origin_choice": 2, "cell": {"a": 9.996}, "sites": [["Zn", "8a", 0.125, 0.125, 0.125], ["Ir", "16d", 0.5, 0.5, 0.5], ["S", "32e", 0.2633, 0.2633, 0.2633]], "relaxed_in": "r²SCAN", "starting_structure": "a calculated one from the Open Quantum Materials Database", "slab": {"atoms": 70, "thickness_A": 17.7, "surface_cell": {"a": 7.07, "b": 10.0, "gamma": 90.0}}}, "ground_state": {"method": "r²SCAN", "program": "dft", "energy_above_hull_meV_per_atom": 3, "magnetic_order": "none"}, "notes_on_the_results": {"notes": ["The slab has no gap, because its faces have states of their own or charge passes between them. Moments or a larger reconstruction could open a gap and lower the energy.", "The band edges in HSE06 rest on its gap for the crystal, of 2.13 eV. In our tests on eight semiconductors of Ru or Ir, HSE06's gaps were 0.3 eV wider than measured on average, and r²SCAN's were the nearer in six.", "HSE06 was run on a mesh that is coarse for a slab with no gap, so its band edges are less sure."]}, "run_times": {"this_property": ["The learned potential PET-OMat, first guess at the structure, which DFT may not use (14 atoms): 10 s on 4 vCPUs (AMD EPYC).", "The learned potential PET-OMat, screening and relaxations of candidate slabs, 3 runs (at most 128 atoms): from 2.3 min (1 face) to 8.4 min (7 faces) on 16 vCPUs (AMD EPYC), summing to 13 min.", "r²SCAN single point, 14 runs (cell with vacuum): from 10 s (56 atoms, 6 k-points) to 4.4 min (140 atoms, 8 k-points) on 16 vCPUs, summing to 21 min.", "r²SCAN single point, 11 runs: from 14 s (14 atoms, 45 k-points) to 4.7 min (14 atoms, 912 k-points) on 4 vCPUs (Intel Xeon), summing to 17 min.", "r²SCAN relaxation in a fixed cell, 7 runs (cell with vacuum): from 30 s (42 atoms, 24 k-points, 6 steps) to 4.9 min (140 atoms, 8 k-points, 6 steps) on 16 vCPUs, summing to 10 min.", "r²SCAN single point with band energies, 3 runs (bands at 14 k-points, cell with vacuum): from 1.8 min (84 atoms, 12 k-points) to 8.9 min (140 atoms, 8 k-points) on 16 vCPUs (Intel Xeon), summing to 14 min.", "r²SCAN single point with band energies, 2 runs (14 atoms, bands at 1 k-point): 10 s (4×4×4 k-mesh) and 10 s (3×3×3 k-mesh) on 4 vCPUs (Intel Xeon).", "HSE06 single point with band energies (14 atoms, 4×4×4 k-mesh, bands at 1 k-point): 28 s on 16 vCPUs (AMD EPYC).", "HSE06 single point, 3 runs (cell with vacuum): from 71 s (42 atoms, 9 k-points) to 11 min (84 atoms, 6 k-points) on 16 vCPUs, summing to 14 min.", "Together these used 21 vCPU-hours.", "These runs were for 5 cuts of its faces together."]}}